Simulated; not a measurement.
{"formula": "Cs3Sb2Cl9", "space_group": "P-3m1", "property": "relaxed structure and ground state", "method": {"name": "revPBE+D3", "program": "dft", "in_general": "The crystal is relaxed with density functional theory in a plane-wave PAW code, using revPBE+D3, with spin. That is revPBE, a GGA functional, with the D3(BJ) correction for dispersion forces. DFT starts from a learned potential's guess (PET-MAD or PET-OMat) where that lies near the starting structure, and from the starting structure too where the guess goes far. A few collinear magnetic orders are tried wherever a moment survives, and the relaxation keeps the starting symmetry unless such an order lowers it. All this is at 0 K, for perfectly ordered crystals, without zero-point energy, spin–orbit coupling or a Hubbard U."}, "values": {"volume_Å3_per_atom": 34.29, "density_g_per_cm3": 3.33, "formation_energy_eV_per_atom": -1.589, "band_gap_eV": 2.4, "least_direct_gap_eV": 2.47, "magnetic_order": "none"}, "structure": {"cell": {"a": 7.678, "c": 9.403}, "sites": [["Cs", "1a", 0, 0, 0], ["Cs", "2d", "1/3", "2/3", 0.3324], ["Sb", "2d", "1/3", "2/3", 0.8152], ["Cl", "3e", 0.5, 0, 0], ["Cl", "6i", 0.1744, 0.8256, 0.6669]], "relaxed_in": "revPBE+D3", "starting_structure": "a measured one from the Crystallography Open Database", "before_relaxation": {"space_group": "P321", "cell": {"a": 7.633, "c": 9.345}, "sites": [["Cs", "1a", 0, 0, 0], ["Cs", "2d", "1/3", "2/3", 0.3241], ["Sb", "2d", "1/3", "2/3", 0.8139], ["Cl", "3e", 0.4706, 0, 0], ["Cl", "6g", 0.1517, 0.7947, 0.6781]]}}, "measured": ["Measured at an unlisted temperature, in space group P321: a = 7.633 Å and c = 9.345 Å (Zeitschrift für Kristallographie 134, 142, 1971; COD 8104220). The relaxed volume is 1.8% larger. The relaxed crystal is more symmetric than the measured one: its atoms are displaced by up to 0.24 Å."], "notes_on_the_results": {"notes": ["Relaxed Cs₃Sb₂Cl₉: space group P-3m1, 14 atoms in the primitive cell, 34.29 Å³ per atom, 3.33 g/cm³", "The crystal began in space group P321 with 14 atoms in the primitive cell, and ended within 0.03 Å of this higher symmetry.", "Neighbours: Cs1 has 12 Cl (6 at 3.84 and 6 at 3.90 Å) [CsCl₁₂ cuboctahedron]. Cs2 has 12 Cl (3 at 3.79, 3 at 3.83 and 6 at 3.84 Å) [CsCl₁₂ cuboctahedron]. Sb has 6 Cl (3 at 2.53 and 3 at 2.82 Å). Cl1 has 2 Sb at 2.82 Å (180° apart) and 4 Cs (2 at 3.83 and 2 at 3.84 Å). Cl2 has 1 Sb at 2.53 Å and 4 Cs (1 at 3.79, 2 at 3.84 and 1 at 3.90 Å).", "DFT ends in this structure both from the starting structure and from a learned potential's guess.", "Formation energy: −1.589 eV per atom, from bcc Cs (space group Im-3m), rhombohedral Sb (space group R-3m) and Cl₂ molecules.", "Magnetism: no moments survive from a start with parallel spins.", "Band gap (revPBE+D3): 2.40 eV, indirect, from Γ to a point near k = (0, 0.11, 0.44). The least direct gap is 2.47 eV, at Γ. Here k is in the reciprocal axes of the conventional cell."]}, "run_times": {"this_calculation": ["revPBE+D3 single point, 2 runs (14 atoms, 18 k-points, spin-polarised): 10 s each on 4 vCPUs (AMD EPYC).", "revPBE+D3 relaxation, 2 runs (14 atoms, 18 k-points): 19 s (7 steps) and 23 s (8 steps) on 4 vCPUs (AMD EPYC).", "revPBE+D3 relaxation (14 atoms, 100 k-points, 2 steps): 10 s on 16 vCPUs (Intel Xeon).", "revPBE+D3 single point with band energies, 2 runs (14 atoms, 18 k-points): 10 s (bands at 14 k-points) and 14 s (bands at 24 k-points) on 4 vCPUs (AMD EPYC).", "s-dftd3, D3 dispersion energies at several volumes (14 atoms): 1 s on 4 vCPUs (AMD EPYC).", "Together these used 8.5 vCPU-minutes."]}}